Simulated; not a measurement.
{"material": "amorphous Pb₄₅Nb₂₇Zr₂₀Bi₈ oxide", "nominal_atomic_percent": {"Bi": 3.02, "Nb": 10.21, "O": 62.19, "Pb": 17.01, "Zr": 7.56}, "how_its_cells_were_made": "The learned potential PET-MAD-S 1.6 cooled 6 melts of about 100 atoms (starting temperature 4000 to 4400 K) at 87 to 97 K/ps, with its pressure corrected to DFT's, to 45% of their starting temperature, and then to 300 K in a few ps. VASP, in r²SCAN+rVV10 without spin, then relaxed each glass's atoms and volume at 0 K. Springs kept the hot anions from pairing. So fast a quench leaves more disorder than a real glass has, and the composition may really crystallise or unmix.", "cell": "Number 4 of 6. One cell's values scatter about the glass's.", "atoms_in_the_cell": {"Bi": 3, "Nb": 9, "O": 60, "Pb": 17, "Zr": 8}, "structure": {"method": "A learned potential's quench, last relaxed in r²SCAN+rVV10 by our DFT code.", "cubic_cell_side_angstrom": 11.549, "positions_angstrom": {"Bi": [[6.22, 5.12, 7.79], [2.36, 1.6, 9.53], [5.59, 0.02, 3.62]], "Nb": [[0.6, 7.82, 10.0], [10.99, 3.89, 7.52], [11.5, 4.5, 4.2], [4.4, 6.9, 5.22], [5.27, 0.6, 11.43], [8.68, 3.53, 2.02], [6.15, 8.29, 2.42], [9.72, 1.14, 8.42], [0.67, 1.08, 6.08]], "O": [[1.35, 5.74, 4.87], [5.61, 1.82, 9.95], [4.98, 9.59, 3.22], [0.12, 2.04, 8.05], [7.21, 4.25, 9.44], [11.43, 6.36, 10.92], [10.07, 8.38, 10.11], [10.71, 8.99, 3.4], [7.51, 3.47, 0.47], [5.15, 0.87, 1.78], [11.2, 7.23, 8.27], [5.68, 7.94, 6.05], [7.36, 0.74, 0.02], [1.25, 11.21, 1.37], [3.53, 0.35, 3.88], [0.25, 3.11, 5.58], [5.13, 5.17, 5.12], [10.04, 11.19, 9.46], [0.74, 8.19, 5.96], [3.4, 1.05, 11.36], [6.39, 2.65, 5.7], [5.88, 8.02, 0.61], [7.83, 1.23, 8.39], [7.65, 1.87, 2.84], [9.38, 3.05, 7.18], [9.8, 4.82, 1.3], [1.04, 10.84, 6.49], [7.87, 7.65, 2.99], [3.13, 5.97, 11.19], [0.83, 3.99, 2.72], [6.51, 8.69, 9.29], [2.29, 3.52, 10.25], [10.65, 6.27, 3.71], [10.25, 0.49, 6.66], [1.48, 7.17, 2.12], [2.04, 6.99, 8.95], [9.8, 2.07, 1.38], [0.91, 8.94, 0.02], [7.34, 4.67, 2.99], [5.21, 10.44, 10.97], [2.39, 1.57, 6.56], [8.27, 6.67, 11.04], [4.38, 3.72, 7.99], [5.14, 6.94, 3.16], [0.63, 0.78, 4.18], [1.54, 9.69, 3.57], [0.68, 1.05, 10.63], [2.98, 7.81, 4.41], [10.88, 5.39, 6.39], [9.61, 2.31, 10.01], [9.63, 3.76, 3.94], [7.38, 10.24, 2.35], [9.59, 11.52, 3.5], [10.47, 4.67, 9.16], [8.16, 6.72, 7.94], [1.53, 4.55, 7.77], [3.3, 6.35, 6.71], [5.02, 6.04, 9.28], [10.2, 10.81, 0.98], [0.71, 9.7, 9.21]], "Pb": [[10.92, 9.55, 7.38], [2.99, 3.79, 6.07], [7.91, 9.15, 10.98], [2.94, 10.12, 5.32], [2.65, 9.19, 1.6], [5.41, 1.62, 7.44], [8.62, 1.91, 5.16], [6.39, 5.51, 11.43], [2.51, 1.44, 2.14], [8.41, 5.93, 4.54], [7.39, 8.74, 7.35], [11.25, 3.38, 11.34], [4.5, 8.34, 10.09], [8.72, 9.54, 4.21], [5.6, 3.49, 3.73], [2.81, 5.46, 1.75], [10.18, 7.06, 1.27]], "Zr": [[8.56, 0.37, 1.71], [9.49, 6.48, 9.41], [1.15, 6.5, 6.97], [7.58, 2.42, 10.25], [11.46, 10.87, 2.9], [3.07, 5.17, 9.36], [0.78, 7.68, 3.98], [11.54, 10.76, 10.97]]}}, "density": {"method": "The volume that VASP's r²SCAN+rVV10 gave after the learned potential's quench.", "known_error": "It was 4% from the measured density (root mean square) in 45 oxide glasses and dense films.", "g_per_cm3": 7.2}, "thermal_conductivity": {"method": "Calculated by the harmonic theory of Allen and Feldman, in r²SCAN+rVV10 without spin, by our plane-wave PAW DFT code. That relaxed the cell's atoms again at its volume, to 0.003 eV/Å, and found its force constants by perturbation theory, at 500 eV and Γ. They were interpolated to 4×4×4 wavevectors, with the long-ranged forces of the Born charges. A mode's diffusivity sums its couplings to the others by the heat flux, and we gave that sum's delta function a Gaussian's standard deviation of 0.92 meV, which is four spacings of the lower half of the modes. The modes have Bose–Einstein statistics, and the structure is frozen at every temperature. Anharmonicity, the long free paths of sound waves, any electrons' heat and a film's interfaces are left out.", "known_error": "It usually reads low, and it failed its check on films. For about 55 bulk oxide glasses at room temperature, it gave a median 0.8 of the measured value, and 0.65 to 1.1 for eight in ten. About a quarter of those were measured as diffusivities, which we multiplied by our own heat capacities. For 19 oxide and nitride films the median was 0.8 too, but that range was 0.5 to 1.6, and it predicted the changes between one laboratory's films no better than assuming none. In–Zn and In–Ga–Zn oxides read 0.45 to 0.75, and no oxide of Hf or Zr could be checked. Other temperatures are nearly unchecked, and the cold values can be much lower still, as Si₃N₄'s was at 100 K.", "at_300_k_w_per_m_k": 0.546, "along_x_y_and_z_at_300_k_w_per_m_k": [0.511, 0.571, 0.556], "by_temperature_w_per_m_k": {"100 K": 0.285, "150 K": 0.386, "200 K": 0.459, "250 K": 0.51, "300 K": 0.546, "400 K": 0.59, "500 K": 0.614, "600 K": 0.629}}, "dielectric_response": {"method": "Perturbation theory in r²SCAN+rVV10 by our DFT code, on a shifted 2×2×2 mesh, with the ions' part from the harmonic modes at Γ. One soft mode can dominate that part in a cell.", "known_error": "These weren't themselves checked against measurements. In 356 oxide cells both constants were a median 2% above those of a method in VASP, whose static constant erred by about 25% against measured oxides. That one was 1.6 to 1.8 times too high for five of nine films with much La or Zr, and only 0.4 to 0.6 of the four highest measured constants, those of Nb₂O₅, SrTa₂O₆, LaLuO₃ and a bismuth borate.", "electronic_dielectric_constant": 5.1, "static_dielectric_constant": 29.7, "mean_born_charges_e": {"Bi": 3.88, "Nb": 5.82, "O": -2.66, "Pb": 3.15, "Zr": 5.27}}, "run_times": ["r²SCAN+rVV10 relaxation, perturbation theory with a field and Allen–Feldman sums in our DFT code (97 atoms): 794 s on 16 vCPUs (AMD EPYC)."]}